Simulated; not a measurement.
{"formula": "Y2Zn5Al3", "space_group": "Ibam", "property": "orbital make-up of the electronic states", "method": {"name": "r²SCAN, with Löwdin's projections of the states", "program": "our DFT code", "known_error": "In our tests on 61 crystals, our DFT code and VASP agreed within 0.05 eV on a centre and 1 point on a share nine times in ten, but another choice of orbitals often changes a share by 10 to 60% of itself, and typically moves a centre by 0.1 eV, or by 0.3 for an early metal's d and 0.7 for a metal's p."}, "notes": ["Our DFT code projects the states on free atoms' orbitals, made orthogonal by Löwdin's method, and our own script averages over energy, so counts and shares are approximate.", "A shell's centre is the mean energy of the middle 80% of its filled states, over all its element's atoms, and its marks are the means around their 10% and 90% points. Its count includes its share of the bonds, so a formally empty shell has one too.", "In our tests against measurement (in arXiv:1505.05245 and arXiv:2007.11150), r²SCAN put the d states of Zn and Cd 1.6 to 3.2 eV too high.", "Energies are from the Fermi level, and states are counted down to −17 eV. A shell may have gaps between its marks, so its centre is a mean and needn't be a level. Weight in a distant band can pull a mark far out, and the centre too.", "Densities of states are of both spins, and are converged to about 5%, except beside narrow peaks and in dips. Those at the Fermi level are averaged over about 0.1 eV, so beside a steep edge they take in its tail.", "The rest of the states lies in shells that aren't named, such as most elements' outer s, or in no orbital, as between the atoms. Most metals' empty p shells aren't projected on, so their neighbours' counts and shares take in part of that weight.", "The d shell of Y is wide enough to take in part of the neighbours' states, so its weight in the filled states and at the Fermi level can be too high."], "structure": {"cell": {"a": 10.612, "b": 11.703, "c": 5.848}, "sites": [["Y", "8j", 0.2463, 0.1247, 0], ["Zn", "4a", 0, 0, 0.25], ["Zn", "8g", 0, 0.2586, 0.25], ["Zn", "8j", 0.1404, 0.3751, 0], ["Al", "4b", 0.5, 0, 0.25], ["Al", "8j", 0.1319, 0.8716, 0]], "relaxed_in": "r²SCAN", "starting_structure": "a calculated one from the Alexandria database"}, "values": {"filled_shells": {"Y 4d": {"electrons_per_atom": 2.5, "centre_eV": -2.03, "lower_mark_eV": -6.2, "upper_mark_eV": -0.3}, "Zn 3d": {"electrons_per_atom": 9.9, "centre_eV": -7.64, "lower_mark_eV": -8.1, "upper_mark_eV": -7.2}, "Al 3p": {"electrons_per_atom": 3.0, "centre_eV": -2.9, "lower_mark_eV": -7.1, "upper_mark_eV": -0.7}}, "states_at_the_fermi_level_per_eV_per_atom": 0.33, "mean_states_per_eV_per_atom_in_ranges_from_the_fermi_level": {"−1.5 to 0 eV": 0.45, "−0.3 to 0 eV": 0.32, "0 to 0.3 eV": 0.27, "0 to 1.5 eV": 0.22}, "shares_at_the_fermi_level_percent": {"Y 4d": 46, "Al 3p": 28, "Zn 3d": 2, "the rest": 24}, "states_at_the_fermi_level_per_eV_per_atom_of_its_element": {"Y 4d": 0.75, "Zn 3d": 0.012, "Al 3p": 0.3}}, "ground_state": {"method": "r²SCAN", "program": "our DFT code", "energy_above_hull_meV_per_atom": 28, "magnetic_order": "none"}, "notes_on_the_results": {"notes": ["Within 1.5 eV of the Fermi level the density of states, per eV and atom and averaged over about 0.1 eV, is highest (0.56) at the lower end of that range. Within 1.5 eV of the Fermi level it is lowest (0.17) at +1.15 eV."]}, "run_times": {"this_property": ["Our DFT code, r²SCAN single point with density of states (20 atoms, 7×7×7 k-mesh, 13×13×13 k-mesh for the density of states): 86 s on 16 vCPUs (AMD EPYC)."]}}